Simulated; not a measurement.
{"material": "amorphous SiO₂/largely crystalline HfO₂ with an oxide layer of 75% La and 25% Sn", "family": "dipole layers between amorphous silica and largely crystalline hafnia", "design": {"dopant": "Sn", "codopant": "La", "share": 75}, "added_cations_1e14_per_cm2": {"La": 5.44, "Sn": 1.81}, "method": "Learned potentials made this structure. NEP89 quenched the two films, and PET-MAD relaxed them, and then, with every mass set to 25 u, melted the middle of the stack at 5000 K, held it at 3200 K for 4.5 ps, cooled it to 1400 K in 9 ps and then to 100 K, and relaxed it. r²SCAN at 500 eV (PAW, Γ point, dipole correction) then relaxed it for up to 12 steps, towards 0.12 eV/Å. Atoms tagged 0 stayed where the potentials put them, and those tagged 2 moved as one body. The undoped stacks' and crystalline oxides' values were calculated beforehand in the DFT code, with the same PAW files. A threshold shift is the vacuum step of a blank, which is the same stack with a layer of HfO₂, less this stack's.", "check_against_measurements": "This method missed its check: for six elements, differences between mean shifts were 0.32 V off, where 0.25 was allowed and predicting no change gives 0.44. That supports a large change's direction, and not its size. The other quantities are unchecked. No measured shift was compared for Sn.", "limits": "There is no silicon channel, gate metal or fixed charge, and the layer was put at the interface by hand. The potentials have no explicit long-range electrostatics. PET-MAD's energies favour large dipoles more than r²SCAN's do, so it probably exaggerates differences between layers. The slab's free faces can set its gap. The melt's height is fixed by an assumed volume for each oxide, which the added thickness mostly repeats.", "note": "This is one small glass. Its step scatters from glass to glass by 0.6 to 1.2 V, depending on the layer, so only the mean of many is a prediction. A state's shares are as the DFT code divides it among the atoms, and another division would give other shares.", "zero_of_the_shifts": "The blank only adds HfO₂ to HfO₂, which should shift nothing, yet its vacuum step lies 0.26 ± 0.05 V from that of the stack with no layer, for an unknown cause. So the zero of these shifts is unsure by about that much, and those from the blank were mostly more negative than the measured ones.", "threshold_shift_of_all_cells_V": {"mean": -0.511, "standard_error": 0.065, "cells": 123, "mean_from_the_stack_with_no_layer": -0.237}, "r2SCAN": {"vacuum_step_hafnia_less_silica_eV": -1.441, "slab_gap_eV": 3.25, "highest_filled_state_shares": {"Si": 0.0, "O": 0.94, "Hf": 0.06, "La": 0.0, "Sn": 0.0}, "lowest_empty_state_shares": {"Si": 0.01, "O": 0.54, "Hf": 0.07, "La": 0.07, "Sn": 0.31}, "threshold_shift_V": -0.642, "largest_force_left_eV_per_angstrom": 0.389, "dopants": {"La": {"effective_coordination_number": 5.62, "oxygen_bond_angstrom": 2.466, "share_of_its_oxygens_on_Si": 0.46, "share_of_its_oxygens_on_Hf": 0.61}, "Sn": {"effective_coordination_number": 4.8, "oxygen_bond_angstrom": 2.023, "share_of_its_oxygens_on_Si": 0.5, "share_of_its_oxygens_on_Hf": 0.5}}, "Si_O_Si_bridges": 39, "oxygens_on_one_Si": 18, "O_O_bonds": 0}, "structure_from_the_learned_potentials": {"cell_angstrom": [10.5, 10.5, 29.0], "elements": "Si Si Si O O Si O Si O O O O O Si O Si O Si O O O Si O O Si O O O O O Si Si Si O Si Si O Si O O O O Si O Si O O O O O Si Si O O O Si Si O O O Si O O Si O O O O O O O O Hf O O O Hf O O O O O O O O O O O Hf Hf O O O O Hf O Hf Hf Hf Hf Hf O O O O Hf O Hf O Hf Hf O O O O Hf O O Hf O Hf Hf Hf O O Hf Hf O Hf Hf O O O O Hf O O O O O O O O O O O O La La O O La O O La O O Sn O La Sn O O O La", "tags": "100000100111101010100010000011111100110000011010001111111110111101101000122212212212222111111221112121211212122211211122211221112212212111221221111111111111111111111", "positions_angstrom": [[6.766, 4.705, 12.924], [4.351, 6.326, 8.592], [2.448, 8.462, 7.743], [2.838, 4.144, 5.903], [7.627, 9.33, 5.045], [5.653, 1.527, 7.492], [5.2, 0.707, 8.817], [7.677, 0.293, 5.739], [6.146, 0.677, 6.173], [2.123, 5.451, 12.201], [3.5, 10.096, 13.226], [1.268, 6.131, 9.714], [3.834, 6.336, 10.15], [7.079, 5.138, 5.845], [7.037, 1.229, 11.24], [1.261, 4.443, 6.153], [2.738, 4.026, 10.092], [0.442, 7.311, 6.094], [8.131, 10.497, 13.864], [1.574, 8.473, 6.359], [0.241, 3.421, 5.351], [9.214, 2.897, 5.668], [5.072, 7.121, 15.622], [8.537, 1.519, 5.009], [8.112, 7.9, 5.675], [5.745, 7.101, 8.433], [7.882, 7.853, 7.296], [10.353, 6.924, 7.544], [9.528, 4.971, 9.468], [3.554, 9.729, 10.576], [1.989, 9.12, 10.668], [8.511, 0.712, 11.004], [8.703, 5.69, 10.707], [7.899, 4.86, 14.108], [7.291, 6.694, 8.285], [4.309, 4.074, 6.581], [7.241, 8.118, 13.432], [2.659, 0.472, 14.284], [3.362, 9.729, 8.091], [4.557, 2.524, 6.894], [8.149, 4.062, 5.284], [8.451, 0.153, 7.157], [8.473, 1.536, 8.026], [8.567, 9.61, 11.446], [3.76, 0.196, 9.276], [7.405, 5.312, 7.437], [1.562, 8.615, 9.169], [3.285, 7.091, 7.657], [7.002, 2.208, 8.095], [9.685, 7.836, 5.241], [8.48, 9.096, 12.998], [4.656, 5.961, 16.633], [7.883, 6.77, 9.785], [7.578, 4.787, 11.485], [8.153, 4.327, 16.765], [0.675, 1.077, 12.129], [2.763, 2.563, 10.722], [9.013, 1.084, 9.496], [1.393, 2.414, 11.586], [4.376, 4.826, 8.016], [2.462, 5.531, 10.603], [9.715, 6.276, 11.803], [3.938, 2.44, 11.811], [0.233, 5.631, 8.586], [0.984, 4.418, 7.772], [2.825, 1.492, 9.512], [9.871, 8.445, 13.549], [9.368, 2.627, 7.266], [1.177, 0.899, 13.698], [7.318, 6.586, 5.111], [1.026, 5.926, 5.515], [5.529, 4.662, 5.656], [6.239, 10.005, 19.693], [3.821, 6.439, 22.169], [6.308, 1.193, 23.928], [3.821, 9.938, 22.17], [9.505, 1.105, 18.279], [6.35, 6.439, 21.971], [1.103, 6.435, 21.992], [5.439, 10.21, 17.903], [6.307, 4.69, 23.925], [3.508, 1.185, 23.989], [5.618, 9.986, 15.088], [8.748, 8.187, 23.991], [1.062, 4.686, 23.948], [6.308, 8.195, 23.921], [9.077, 2.932, 22.177], [0.378, 10.114, 18.242], [9.622, 8.442, 18.299], [6.092, 6.146, 19.851], [7.774, 5.285, 19.93], [2.51, 3.963, 19.147], [1.751, 4.084, 15.254], [6.35, 9.946, 21.967], [2.36, 6.436, 23.572], [8.164, 10.152, 19.001], [2.201, 3.482, 17.138], [0.867, 2.878, 19.885], [10.195, 1.184, 22.471], [7.523, 0.044, 15.704], [7.601, 9.937, 23.556], [5.651, 8.146, 20.164], [1.104, 9.937, 21.991], [4.774, 4.72, 20.348], [6.042, 3.288, 13.258], [2.359, 2.934, 23.571], [0.084, 4.788, 20.22], [10.192, 4.684, 22.474], [10.396, 8.2, 20.173], [7.6, 6.437, 23.558], [2.359, 9.936, 23.572], [9.077, 9.935, 22.175], [2.176, 7.089, 14.424], [5.144, 1.084, 20.339], [6.352, 2.935, 21.969], [4.294, 2.765, 19.565], [3.609, 1.796, 14.636], [2.723, 10.261, 15.758], [7.6, 2.933, 23.558], [3.508, 8.186, 23.988], [4.939, 4.688, 22.452], [1.287, 6.313, 16.081], [9.162, 4.891, 18.629], [1.105, 2.93, 21.989], [3.823, 2.937, 22.173], [1.557, 10.143, 19.943], [4.453, 0.57, 16.414], [0.788, 7.548, 17.528], [4.938, 8.19, 22.45], [4.94, 1.188, 22.451], [10.428, 1.093, 20.346], [1.064, 8.188, 23.949], [8.746, 4.683, 23.989], [6.073, 3.059, 18.688], [10.193, 8.186, 22.474], [9.302, 2.914, 19.026], [2.513, 1.441, 19.937], [8.474, 9.008, 16.504], [1.064, 1.188, 23.948], [8.75, 1.183, 23.99], [6.188, 1.74, 15.877], [9.078, 6.436, 22.179], [3.507, 4.688, 23.986], [2.722, 8.608, 19.772], [1.02, 10.318, 11.187], [1.994, 7.989, 11.801], [3.078, 5.792, 17.074], [7.908, 6.89, 15.403], [9.748, 3.662, 15.117], [3.83, 2.287, 17.522], [8.816, 1.483, 16.433], [3.704, 4.065, 13.607], [4.972, 4.492, 15.909], [9.599, 1.41, 12.059], [4.467, 7.969, 13.583], [0.42, 4.818, 17.325], [5.485, 5.737, 13.053], [6.391, 3.426, 16.84], [10.236, 5.987, 14.796], [5.595, 1.087, 12.864], [0.68, 6.971, 12.969], [0.883, 2.202, 17.773], [8.701, 6.736, 17.836], [5.641, 6.025, 17.899], [1.874, 6.586, 19.698]]}, "structure_after_r2SCAN": {"cell_angstrom": [10.5, 10.5, 29.0], "elements": "Si Si Si O O Si O Si O O O O O Si O Si O Si O O O Si O O Si O O O O O Si Si Si O Si Si O Si O O O O Si O Si O O O O O Si Si O O O Si Si O O O Si O O Si O O O O O O O O Hf O O O Hf O O O O O O O O O O O Hf Hf O O O O Hf O Hf Hf Hf Hf Hf O O O O Hf O Hf O Hf Hf O O O O Hf O O Hf O Hf Hf Hf O O Hf Hf O Hf Hf O O O O Hf O O O O O O O O O O O O La La O O La O O La O O Sn O La Sn O O O La", "tags": "100000100111101010100010000011111100110000011010001111111110111101101000122212212212222111111221112121211212122211211122211221112212212111221221111111111111111111111", "positions_angstrom": [[6.736, 4.706, 12.808], [4.351, 6.326, 8.592], [2.448, 8.462, 7.743], [2.838, 4.144, 5.903], [7.627, 9.33, 5.045], [5.653, 1.527, 7.492], [5.185, 0.724, 8.814], [7.677, 0.293, 5.739], [6.146, 0.677, 6.173], [2.077, 5.479, 12.135], [3.461, 10.193, 13.157], [1.274, 6.143, 9.668], [3.833, 6.33, 10.143], [7.079, 5.138, 5.845], [7.014, 1.127, 11.139], [1.261, 4.443, 6.153], [2.771, 4.018, 10.117], [0.442, 7.311, 6.094], [8.131, 10.399, 13.807], [1.574, 8.473, 6.359], [0.241, 3.421, 5.351], [9.214, 2.897, 5.668], [5.195, 7.059, 15.342], [8.537, 1.519, 5.009], [8.112, 7.9, 5.675], [5.745, 7.101, 8.433], [7.882, 7.853, 7.296], [10.353, 6.924, 7.544], [9.531, 4.963, 9.43], [3.542, 9.783, 10.556], [1.994, 9.152, 10.638], [8.51, 0.656, 10.95], [8.727, 5.701, 10.662], [7.739, 4.735, 14.124], [7.291, 6.694, 8.285], [4.309, 4.074, 6.581], [7.448, 7.96, 13.347], [2.603, 0.491, 14.251], [3.362, 9.729, 8.091], [4.557, 2.524, 6.894], [8.149, 4.062, 5.284], [8.451, 0.153, 7.157], [8.473, 1.536, 8.026], [8.596, 9.561, 11.364], [3.737, 0.228, 9.245], [7.405, 5.312, 7.437], [1.556, 8.625, 9.155], [3.285, 7.091, 7.657], [7.002, 2.208, 8.095], [9.685, 7.836, 5.241], [8.582, 9.061, 12.929], [4.771, 5.954, 16.414], [7.886, 6.778, 9.773], [7.646, 4.772, 11.451], [8.312, 4.468, 16.619], [0.623, 1.07, 12.094], [2.696, 2.517, 10.655], [9.047, 1.084, 9.474], [1.302, 2.407, 11.486], [4.376, 4.826, 8.016], [2.45, 5.535, 10.553], [9.747, 6.321, 11.716], [3.844, 2.276, 11.744], [0.227, 5.633, 8.561], [0.984, 4.418, 7.772], [2.753, 1.5, 9.401], [10.064, 8.578, 13.397], [9.368, 2.627, 7.266], [1.126, 0.94, 13.669], [7.318, 6.586, 5.111], [1.026, 5.926, 5.515], [5.529, 4.662, 5.656], [6.546, 10.032, 19.367], [4.206, 6.491, 21.784], [6.694, 1.244, 23.544], [4.206, 9.99, 21.786], [9.79, 1.11, 17.972], [6.736, 6.491, 21.587], [1.489, 6.487, 21.608], [5.998, 10.246, 17.436], [6.693, 4.742, 23.541], [3.894, 1.237, 23.604], [5.642, 9.937, 14.821], [9.133, 8.239, 23.607], [1.448, 4.737, 23.564], [6.694, 8.247, 23.537], [9.463, 2.984, 21.792], [0.566, 10.038, 17.89], [9.746, 8.443, 18.174], [6.666, 6.19, 19.441], [8.002, 4.817, 19.799], [2.812, 3.944, 18.666], [1.955, 4.239, 14.979], [6.735, 9.998, 21.583], [2.745, 6.488, 23.187], [8.477, 10.173, 18.804], [2.531, 3.293, 16.71], [1.214, 2.896, 19.508], [10.581, 1.236, 22.087], [7.539, -0.039, 15.68], [7.986, 9.989, 23.172], [5.982, 8.187, 19.814], [1.49, 9.989, 21.606], [5.154, 4.828, 19.944], [5.968, 3.295, 13.006], [2.745, 2.986, 23.187], [0.455, 4.848, 19.871], [10.578, 4.736, 22.09], [10.796, 8.326, 19.915], [7.986, 6.488, 23.174], [2.745, 9.988, 23.188], [9.463, 9.987, 21.79], [2.241, 7.15, 14.294], [5.459, 1.112, 19.951], [6.738, 2.987, 21.584], [4.645, 2.842, 19.244], [3.45, 1.866, 14.713], [2.777, 10.19, 15.67], [7.986, 2.985, 23.173], [3.893, 8.238, 23.603], [5.324, 4.74, 22.068], [1.391, 6.194, 15.86], [9.407, 4.914, 18.473], [1.49, 2.982, 21.605], [4.209, 2.989, 21.788], [1.828, 10.14, 19.549], [4.571, 0.508, 16.203], [0.657, 7.232, 17.402], [5.324, 8.242, 22.066], [5.326, 1.24, 22.067], [10.743, 1.116, 19.965], [1.449, 8.239, 23.564], [9.132, 4.735, 23.605], [6.34, 3.025, 18.247], [10.579, 8.238, 22.089], [9.704, 2.942, 18.689], [2.785, 1.458, 19.607], [8.574, 8.882, 16.365], [1.45, 1.24, 23.564], [9.136, 1.235, 23.606], [6.24, 1.742, 15.46], [9.463, 6.488, 21.795], [3.892, 4.74, 23.602], [3.055, 8.682, 19.219], [0.993, 10.314, 11.165], [2.075, 8.004, 11.747], [3.217, 6.002, 16.9], [7.823, 6.843, 15.325], [9.875, 3.651, 14.985], [4.096, 2.141, 17.328], [8.808, 1.484, 16.26], [3.721, 4.084, 13.335], [4.882, 4.408, 15.764], [9.548, 1.38, 12.035], [4.407, 8.004, 13.389], [0.536, 4.611, 16.947], [5.476, 5.757, 12.863], [6.591, 3.442, 16.395], [10.288, 5.98, 14.58], [5.639, 1.048, 12.808], [0.7, 7.006, 12.877], [1.163, 2.08, 17.327], [8.44, 6.854, 18.314], [5.92, 5.981, 17.534], [2.312, 6.602, 19.346]]}, "run_times": ["melt and quench of 2 cells with the learned potential PET-MAD, 64 runs (165 atoms): 2,073 to 5,273 s each on 4 vCPUs (AMD EPYC, Intel Xeon).", "r²SCAN relaxation, 128 runs (165 atoms): 131 to 2,076 s each on 16 vCPUs (AMD EPYC, Intel Xeon).", "HSE06 single point, 4 runs (165 atoms): 405 to 463 s each on 16 vCPUs (AMD EPYC)."]}